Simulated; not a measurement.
{"formula": "C23H24Cl2CoN5O2P", "space_group": "P1", "property": "magnetic ground state among collinear orders", "method": {"name": "r²SCAN+rVV10", "program": "dft", "known_error": "On insulators without a U in our tests, it told rightly whether a magnet has a net moment or is an antiferromagnet in 124 of 135, missed measured ordered moments by 0.4 μB on average, and gave an order to 9 of 22 that really have none. Its competing phases and elements may have used any of our builds. Put on one zero, their energies agreed within 0.13 meV per atom in nine of ten, but about one magnetic run in fifty ended in another state."}, "notes": ["The moments are spins alone, and a site's is that within a sphere whose radius is about 0.4 of its atom's shortest bond.", "A label such as O1 counts that element's sites, in the structure's order.", "Without a U, the gap in r²SCAN+rVV10 of a compound with moments on an open d shell can be several times too narrow."], "caution": "Some of these results are doubtful; see the notes after them.", "structure": {"cell": {"a": 7.634, "b": 8.444, "c": 10.607, "alpha": 103.53, "beta": 110.77, "gamma": 102.3}, "sites": [["N", "1a", 0, 0, 0], ["N", "1a", 0.0084, 0.5778, 0.6308], ["N", "1a", 0.3229, 0.5823, 0.7736], ["N", "1a", 0.6337, 0.4152, 0.5289], ["N", "1a", 0.6891, 0.5704, 0.513], ["H", "1a", 0.0113, 0.0767, 0.8268], ["H", "1a", -0.0384, 0.6582, 0.2094], ["H", "1a", 0.0723, 0.1351, 0.2137], ["H", "1a", 0.1043, 0.2664, 0.1092], ["H", "1a", 0.217, 1.019, 0.9236], ["H", "1a", 0.2252, 0.9969, 0.5746], ["H", "1a", 0.2744, 0.1561, 0.166], ["H", "1a", 0.2458, 0.9269, 0.3626], ["H", "1a", 0.2144, 0.4929, 0.3968], ["H", "1a", 0.358, 0.2488, 0.4852], ["H", "1a", 0.4485, 0.8629, 0.7136], ["H", "1a", 0.4741, 0.6421, 0.813], ["H", "1a", 0.4668, 0.2931, 0.7652], ["H", "1a", 0.4459, 0.5061, 0.1687], ["H", "1a", 0.5077, 0.8322, 0.0687], ["H", "1a", 0.517, 1.014, 0.2922], ["H", "1a", 0.5481, 0.7472, 0.4459], ["H", "1a", 0.694, 0.1488, 0.8758], ["H", "1a", 0.6739, 0.3567, 0.2786], ["H", "1a", 0.7922, 0.178, 0.1353], ["H", "1a", 0.8191, 0.9068, 0.0861], ["H", "1a", 0.8602, 0.8641, 0.477], ["H", "1a", 0.9836, 0.8567, 0.8071], ["H", "1a", 0.956, 0.4729, 0.9876], ["Co", "1a", 0.8424, 0.3052, 0.5982], ["C", "1a", 0.0563, 0.9878, 0.8818], ["C", "1a", 0.0772, 0.5919, 0.0542], ["C", "1a", 0.0813, 0.6962, 0.1787], ["C", "1a", 0.1189, 0.1473, 0.1294], ["C", "1a", 0.1637, 0.8783, 0.5895], ["C", "1a", 0.2049, 0.6556, 0.6887], ["C", "1a", 0.2313, 0.6404, 0.015], ["C", "1a", 0.2393, 0.8472, 0.2638], ["C", "1a", 0.2892, 0.8055, 0.6679], ["C", "1a", 0.3878, 0.7946, 0.0993], ["C", "1a", 0.3661, 0.4949, 0.4371], ["C", "1a", 0.3924, 0.8974, 0.2241], ["C", "1a", 0.4406, 0.4091, 0.9597], ["C", "1a", 0.4378, 0.3689, 0.4827], ["C", "1a", 0.5113, 0.3081, 0.8776], ["C", "1a", 0.5006, 0.4284, 0.1048], ["C", "1a", 0.5306, 0.6224, 0.4585], ["C", "1a", 0.6391, 0.2255, 0.9405], ["C", "1a", 0.6275, 0.3448, 0.1667], ["C", "1a", 0.6949, 0.2427, 0.0843], ["C", "1a", 0.8397, 0.8836, -0.0136], ["C", "1a", 0.8918, 0.6544, 0.559], ["C", "1a", 0.9591, 0.8038, 0.5332], ["P", "1a", 0.2465, 0.487, 0.8745], ["O", "1a", 0.0509, 0.3443, 0.7897], ["O", "1a", 0.7249, 0.761, 0.876], ["Cl", "1a", 0.6333, 0.0664, 0.5994], ["Cl", "1a", 0.943, 0.1959, 0.4257]], "relaxed_in": "r²SCAN+rVV10", "starting_structure": "a measured one from the Crystallography Open Database"}, "values": {"magnetic_order": "ferromagnetic", "kind_of_order_is_decided_in_this_method": false, "net_moment_μB_per_formula_unit": 3.0, "magnetisation_T": 0.059, "site_moments_μB": {"Co": 2.46, "O1": 0.04, "Cl1": 0.06, "Cl2": 0.06}, "list_of_orders": [{"order": "spins opposed in none of the Co–Co pairs at 7.63 Å, all at 8.44 Å and all at 10.61 Å", "energy_meV_per_magnetic_atom": -0.3}, {"order": "spins opposed in all of the Co–Co pairs at 7.63 Å, none at 8.44 Å and none at 10.61 Å", "energy_meV_per_magnetic_atom": -0.2}, {"order": "spins opposed in all of the Co–Co pairs at 7.63 Å, none at 8.44 Å and all at 10.61 Å", "energy_meV_per_magnetic_atom": -0.2}, {"order": "spins opposed in none of the Co–Co pairs at 7.63 Å, all at 8.44 Å and none at 10.61 Å", "energy_meV_per_magnetic_atom": -0.1}, {"order": "parallel spins", "energy_meV_per_magnetic_atom": 0}]}, "ground_state": {"method": "r²SCAN+rVV10", "program": "dft", "energy_above_hull_meV_per_atom": 217}, "notes_on_the_results": {"notes": ["By their coarse meshes of k-points, the list's energies can be several meV off.", "Its volume ends 5% smaller than in the measured structure from which it began. The calculation leaves out thermal and zero-point expansion.", "The magnetic order is undecided, since the lowest states are too close to rank with confidence. One of them has opposed spins and no net moment, and the values are for another. The spins lie 7.6 Å or more apart and hardly couple, so they would be paramagnetic at all but the lowest temperatures.", "No state is clearly lower than this one, of those found from nine collinear starts. The list's distances and energies, per Co, are from rougher runs with fewer k-points, on the structure relaxed from parallel spins. With the full k-points, and relaxed only where that promised a gain, the best other state lies 0.1 meV per Co lower. That is so slight that parallel spins are shown by convention. The list leaves out further states, from 0.0 up.", "Other spin states of Co were relaxed from the one that is given, of a net 3 μB per Co, with any net moment held. They kept its symmetry, so another distortion could lower them. The state of 1 μB lies 424 meV per Co higher."]}}